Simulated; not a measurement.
{"formula": "Na4Sc3TcO8", "space_group": "R-3m", "property": "effective masses", "method": {"name": "r²SCAN without spin–orbit coupling or phonons, as the bare bands' conductivity masses, averaged over each edge's carriers at 300 K", "program": "The DFT code and BoltzTraP2 26.3.1"}, "notes": ["A carrier's mass is the harmonic mean over directions.", "The distance to the next band is the least at one k-point, among the states within 0.1 eV of the edge.", "The masses are averaged over magnetic domains.", "The moments are held in their order, which a real crystal may have lost at 300 K. Another order, even of nearly the same energy, can halve or double a heavy mass.", "The calculated cell is nearly 8 copies of a smaller one. That folds the bands, so the next band can be the same one, brought from another wavevector.", "The remaining notes are on the crystal's structure and ground state.", "r²SCAN can choose the wrong magnetic order, or give one to a crystal that really has none."], "caution": "Some of these results are doubtful; see the notes after them.", "values": {"electron_mass_mₑ": 6.0, "electron_masses_by_direction_mₑ": {"in the ab plane": 6.2, "along c": 5.6}, "electron_density_of_states_mass_mₑ": 6.1, "effective_density_of_conduction_states_at_300_K_per_cm3": 3.8e+20, "distance_to_the_next_conduction_band_of_its_spin_eV": 0.06, "hole_mass_mₑ": 6.1, "hole_masses_by_direction_mₑ": {"in the ab plane": 4.5, "along c": 20}, "hole_density_of_states_mass_mₑ": 6.7, "effective_density_of_valence_states_at_300_K_per_cm3": 4.3e+20, "distance_to_the_next_valence_band_of_its_spin_eV": 0.71}, "structure": {"cell": {"a": 6.253, "c": 16.226}, "sites": [["Na", "3a", 0, 0, 0], ["Na", "9e", 0.5, 0, 0], ["Sc", "9d", 0.5, 0, 0.5], ["Tc", "3b", 0, 0, 0.5], ["O", "6c", 0, 0, 0.2344], ["O", "18h", 0.1667, 0.8333, 0.5699]], "relaxed_in": "r²SCAN", "starting_structure": "a calculated one from the Alexandria database"}, "ground_state": {"method": "r²SCAN", "program": "dft", "energy_above_hull_meV_per_atom": 56, "magnetic_order": "antiferromagnetic"}, "notes_on_the_results": {"notes": ["The gap of these bands, 0.41 eV, is well under HSE06's, 1.83, but HSE06 can overstate the gaps of such compounds, so either may be the nearer.", "The real crystal may be a metal, without these band edges.", "The remaining notes are on the crystal's structure and ground state.", "A distortion to a lower symmetry shifts atoms by up to 0.03 Å, which is averaged out in the structure that is given.", "Without a U, the gap in r²SCAN of a compound with moments on an open d shell can be several times too narrow."], "on_the_method": {"known_error": "We have no test on magnets or on bands as narrow as its electrons' and holes', whose masses depend strongly on the functional, and whose real carriers often hop as small polarons."}}, "run_times": {"this_property": ["r²SCAN single point with band energies, 4 runs (32 atoms, 108 k-points, spin-polarised): from 2.4 min to 4.9 min (both of those: bands at 320 k-points) on 16 vCPUs (Intel Xeon), summing to 14 min.", "BoltzTraP2, band interpolation and Boltzmann transport (32 atoms, 6 bands, 342 irreducible k-points): 3 s on 4 vCPUs (Intel Xeon).", "Together these used 3.8 vCPU-hours."]}}